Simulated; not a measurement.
{"formula": "Zr2GaC", "space_group": "R-3m", "property": "surface energy and work function", "of": {"face": "(1 0 -1 1)", "termination": "half a plane of Ga, with Zr at 0.65 Å beneath it as cut"}, "method": {"name": "r²SCAN on a slab", "program": "dft", "known_error": "In our r²SCAN tests, work functions were 0.2 eV too low on average and up to 0.7 (37 faces of 16 crystals), and five elements' mean surface energies within 21% of measurement; compounds' are untested."}, "notes": ["The surface stress is rough: in our test on one face of a metal, it went from 0.8 to 1.9 N/m with the mesh and the thickness.", "The cut leaves half of one plane on each side, and a face that ends in a whole plane can have very different values.", "The cut breaks 25.4 Zr–Zr (3.19 to 3.33 Å), 12.7 Zr–Ga (2.95 Å), 8.5 Ga–Ga (3.33 Å) and 8.5 Zr–C (2.31 Å) bonds per nm², for the two new faces together.", "The slab is bare and stoichiometric. A learned potential (PET-OMat) chose its cut and starting positions, from which r²SCAN relaxed it. A reconstruction may have been missed, and no other thickness was tried."], "caution": "The crystal's structure or ground state is in some doubt; see the notes after the results.", "structure": {"cell": {"a": 3.332, "c": 21.037}, "sites": [["Zr", "6c", 0, 0, 0.2271], ["Ga", "3a", 0, 0, 0], ["C", "3b", 0, 0, 0.5]], "relaxed_in": "r²SCAN", "starting_structure": "a calculated one from the Alexandria database", "slab": {"atoms": 48, "thickness_A": 17.2, "surface_cell": {"a": 3.33, "b": 14.16, "gamma": 90.0}}}, "values": {"surface_energy_J_per_m2": 2.06, "work_function_eV": 3.3, "tensile_surface_stress_averaged_over_directions_N_per_m": 1.2, "outer_atoms_move_out_from_slab_middle_A": {"Ga": -0.63}}, "ground_state": {"method": "r²SCAN", "program": "dft", "energy_above_hull_meV_per_atom": 49, "magnetic_order": "none"}, "notes_on_the_results": {"notes": ["Another cut of this face gives 2.12 J/m², as the mean of its two sides.", "The remaining notes are on the crystal's structure and ground state.", "Another structure of this formula, one built by analogy in space group P6_3/mmc, lies 11 meV per atom below the crystal."]}, "run_times": {"this_property": ["The learned potential PET-OMat, first guess at the structure, which DFT may not use (4 atoms): 8 s on 4 vCPUs (Intel Xeon).", "The learned potential PET-OMat, screening and relaxations of candidate slabs, 3 runs (at most 112 atoms): from 42 s (1 face) to 2.8 min (13 faces) on 16 vCPUs (AMD EPYC), summing to 4.5 min.", "r²SCAN relaxation in a fixed cell, 3 runs (cell with vacuum): from 31 s (24 atoms, 55 k-points, 5 steps) to 69 s (48 atoms, 33 k-points, 7 steps) on 16 vCPUs (AMD EPYC), summing to 2.8 min.", "r²SCAN relaxation in a fixed cell (8 atoms, 121 k-points, cell with vacuum, 4 steps): 14 s on 4 vCPUs (AMD EPYC).", "r²SCAN single point, 4 runs: from 14 s (24 atoms, 119 k-points, cell with vacuum) to 79 s (48 atoms, 68 k-points, cell with vacuum) on 16 vCPUs (AMD EPYC), summing to 3.2 min.", "r²SCAN single point, 4 runs: from 19 s (8 atoms, 289 k-points, cell with vacuum) to 55 s (4 atoms, 3,128 k-points) on 4 vCPUs (AMD EPYC), summing to 2.6 min.", "Together these used 3.0 vCPU-hours.", "These runs were for 4 cuts of its faces together."]}}